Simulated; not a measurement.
{"formula": "Y6PtTe3S2", "space_group": "C2/m", "property": "plasma frequency and Fermi velocity", "method": {"name": "r²SCAN+rVV10", "program": "The DFT code and BoltzTraP2 26.3.1", "known_error": "In our tests on 28 metals, its plasma frequencies missed the measured ones by 13% in the median and were mostly too high, most of all in the magnets Fe and FeSn, at 1.7 and 2.6 times the measured."}, "notes": ["BoltzTraP2 interpolated the bands from 1550 irreducible k-points. The sums over the Fermi surface are at 300 K, without spin–orbit coupling. The plasma frequency is Drude's, unscreened. All electrons are taken to have one mean free path λ, which isn't calculated. Correlations that make electrons heavier are left out."], "structure": {"cell": {"a": 7.173, "b": 12.417, "c": 7.359, "beta": 109.03}, "sites": [["Y", "4i", 0.2537, 0, 0.7831], ["Y", "8j", 0.2332, 0.1625, 0.214], ["Pt", "2a", 0, 0, 0], ["Te", "2d", 0, 0.5, 0.5], ["Te", "4h", 0, 0.1714, 0.5], ["S", "4g", 0, 0.3339, 0]], "relaxed_in": "r²SCAN+rVV10", "starting_structure": "a calculated one from the Alexandria database"}, "values": {"plasma_frequency_eV": 1.9, "rms_fermi_velocity_1e5_m_per_s": 3.31, "resistivity_times_mean_free_path_1e-16_ohm_m2": 47.2, "lowest_plasma_frequency_eV": 1.76, "highest_plasma_frequency_eV": 2.13, "resistivity_times_mean_free_path_along_best_axis_1e-16_ohm_m2": 37.5, "resistivity_times_mean_free_path_along_worst_axis_1e-16_ohm_m2": 56.0}, "ground_state": {"method": "r²SCAN+rVV10", "program": "dft", "energy_above_hull_meV_per_atom": 22, "magnetic_order": "none"}, "notes_on_the_results": {"notes": ["The plasma frequency is 2.13 eV at 12° from [101], 1.79 at 14° from [10−1] and 1.76 along b, with a root mean square of 1.90. On their own k-mesh, these sums have 0.33 states per eV and atom at the Fermi level.", "The resistivity times λ is 37.5 × 10⁻¹⁶ Ω m² at 10° from [101], 52.5 at 12° from [10−1] and 56.0 along b, with a harmonic mean of 47.2."]}, "run_times": {"this_property": ["r²SCAN+rVV10 single point with band energies, 7 runs (12 atoms, 160 k-points): from 16 s (bands at 77 k-points) to 69 s (bands at 1,550 k-points) on 16 vCPUs (AMD EPYC), summing to 4.1 min.", "BoltzTraP2, band interpolation and Boltzmann transport, 4 runs (12 atoms, 6 bands): from 2 s (77 irreducible k-points) to 9 s (1,550 irreducible k-points) on 4 vCPUs (Intel Xeon), summing to 16 s.", "Together these used 66 vCPU-minutes."]}}